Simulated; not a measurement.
{"formula": "Co4TeO8", "space_group": "P-1", "property": "orbital make-up of the electronic states", "method": {"name": "r²SCAN+U (U = 2.3 eV on Co), with Löwdin's projections of the states", "program": "our DFT code", "known_error": "In our tests on eleven compounds of Cr to Ni, VASP's U, which acts on other orbitals than our DFT code's, gave the d states 1 to 9 points more of the valence edge, in one made the lowest empty state another band's, and moved the d states' centre up by up to 0.4 eV and the anion's p down by up to 0.6 in the five where those were compared, while another choice of orbitals often changes a share by 10 to 60% of itself."}, "notes": ["Our DFT code projects the states on free atoms' orbitals, made orthogonal by Löwdin's method, and our own script averages over energy, so counts and shares are approximate.", "A shell's centre is the mean energy of the middle 80% of its filled states, over all its element's atoms, and its marks are the means around their 10% and 90% points. Its count includes its share of the bonds, so a formally empty shell has one too.", "What a shell has below the lowest energy that is counted, as in the 2s bands of N, O and F, is left out, so its count can be short.", "Energies are from the valence-band top, and states are counted down to −12 eV, or −17 for Te 5s. A shell may have gaps between its marks, so its centre is a mean and needn't be a level. Weight in a distant band can pull a mark far out, and the centre too.", "The U lowers the filled states of the shell that it acts on and raises the empty ones, so these figures depend on its size.", "The shares of the highest filled and the lowest empty state are means over any states that are degenerate with them. Those within 0.3 eV can differ, since a flatter band nearby can outweigh that state.", "The rest of the states lies in shells that aren't named, such as most elements' outer s, or in no orbital, as between the atoms. Most metals' empty p shells aren't projected on, so their neighbours' counts and shares take in part of that weight.", "These states are calculated without spin–orbit coupling, which would split Te 5p.", "The remaining notes are on the crystal's structure and ground state.", "In our tests on oxides, the gap in r²SCAN with a U missed measured ones by 0.5 eV on average, and was about as often too wide as too narrow.", "r²SCAN+U can choose the wrong magnetic order, or give one to a crystal that really has none.", "With a U, an order of the d orbitals can distort a crystal far more than it really does."], "caution": "The crystal's structure or ground state is in some doubt; see the notes after the results.", "values": {"filled_shells": {"Co 3d": {"electrons_per_atom": 7.1, "centre_eV": -3.06, "lower_mark_eV": -5.8, "upper_mark_eV": -0.9}, "Te 5s": {"electrons_per_atom": 0.7, "centre_eV": -10.18, "lower_mark_eV": -10.4, "upper_mark_eV": -7.2}, "Te 5p": {"electrons_per_atom": 1.2, "centre_eV": -6.34, "lower_mark_eV": -7.1, "upper_mark_eV": -3.5}, "O 2p": {"electrons_per_atom": 5.0, "centre_eV": -3.65, "lower_mark_eV": -6.5, "upper_mark_eV": -1.2}}, "shares_within_0.3_eV_of_the_valence_band_top_percent": {"O 2p": 61, "Co 3d": 37, "the rest": 2}, "shares_within_0.3_eV_of_the_conduction_band_bottom_percent": {"O 2p": 50, "Co 3d": 45, "the rest": 4}, "shares_of_the_highest_filled_state_percent": {"O 2p": 69, "Co 3d": 30, "the rest": 2}, "shares_of_the_lowest_empty_state_percent": {"O 2p": 50, "Co 3d": 45, "the rest": 5}, "other_spins_edge_below_the_valence_band_top_eV": 0.02, "other_spins_edge_above_the_conduction_band_bottom_eV": 0.26, "top_and_bottom_have_opposite_spins": false}, "structure": {"cell": {"a": 5.88, "b": 6.029, "c": 10.082, "alpha": 91.23, "beta": 102.61, "gamma": 119.11}, "sites": [["Co", "1a", 0, 0, 0], ["Co", "1b", 0, 0, 0.5], ["Co", "1c", 0, 0.5, 0], ["Co", "1d", 0.5, 0, 0], ["Co", "1g", 0, 0.5, 0.5], ["Co", "1h", 0.5, 0.5, 0.5], ["Co", "2i", 0.0075, 0.2526, 0.7495], ["Te", "1e", 0.5, 0.5, 0], ["Te", "1f", 0.5, 0, 0.5], ["O", "2i", 0.1883, 0.346, 0.5919], ["O", "2i", 0.188, 0.8458, 0.0932], ["O", "2i", 0.2406, 0.4033, 0.1066], ["O", "2i", 0.2441, 0.9008, 0.6084], ["O", "2i", 0.2589, 0.1035, 0.3889], ["O", "2i", 0.2662, 0.151, 0.8971], ["O", "2i", 0.2678, 0.6529, 0.3969], ["O", "2i", 0.2861, 0.6123, 0.8816]], "relaxed_in": "r²SCAN+U (U = 2.3 eV on Co)", "starting_structure": "a calculated one from the Materials Project"}, "ground_state": {"method": "r²SCAN+U", "program": "our DFT code", "energy_above_hull_meV_per_atom": 136, "magnetic_order": "ferrimagnetic"}, "notes_on_the_results": {"notes": ["The remaining notes are on the crystal's structure and ground state.", "The crystal's relaxation began in space group C2/m with 26 atoms in the primitive cell, and didn't keep that symmetry.", "The electrons with a U may settle in several states, and this is the lowest that a search found in this cell."]}, "run_times": {"this_property": ["Our DFT code, r²SCAN+U single point with density of states (26 atoms, 108 k-points, 726-point k-mesh for the density of states, spin-polarised): 5.0 min on 16 vCPUs (AMD EPYC)."]}}